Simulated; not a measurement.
{"formula": "Cs2LaNpS4", "space_group": "P-3m1", "property": "relaxed structure and formation energy", "method": {"name": "r²SCAN+rVV10", "program": "dft", "known_error": "On compounds of Pa to Cm in our tests, with or without rVV10, it missed over 50 measured formation enthalpies by 0.07 to 0.08 eV per atom and 147 volumes by 2.2% on average."}, "notes": ["A learned potential took the relaxation's first steps, and DFT finished it. No distortion of lower symmetry was looked for, except any that an order of spins or orbitals brings, so the crystal may be unstable against one.", "The values with spin–orbit coupling rest on a further run, with no atom moved and the spins started along c. All the others leave it out. With Pa to Cm we haven't tested the coupling's effect on the formation energy against measurement, and it can differ much between functionals and between programs.", "The hull is built from a list of measured and predicted phases of these elements, in the same method. Most of those were relaxed by a learned potential and then loosely by DFT, which in a few left the potential's cell as it was.", "In our tests the cohesive energies of Th to Cm missed by up to 1 eV per atom.", "A label such as S1 counts that element's sites, in the structure's order.", "The formation energy is relative to bcc Cs, double hcp La, α-Np and orthorhombic S₈.", "Our list of phases has no other structure of this formula, so none was compared.", "A partly filled 5f shell has several states in r²SCAN, and a calculation can end in one that is up to 0.1 eV per atom above the lowest, with another gap and another ranking of the magnetic orders.", "The moments on neptunium are the spins alone, without the orbital moment, which opposes the spin and is usually as large or larger. The real moments on neptunium, and their order, may be quite different, or they may vanish.", "Neptunium has no stable isotope, so this crystal is radioactive.", "Its two gaps alone don't show whether spin–orbit coupling has inverted the bands.", "With spin–orbit coupling a gap in r²SCAN+rVV10 is usually too narrow, unless the bands are inverted, so it needn't be nearer the real one than the gap without.", "r²SCAN+rVV10 can choose the wrong magnetic order, or give one to a crystal that really has none."], "caution": "Some of these results are doubtful; see the notes after them.", "structure": {"cell": {"a": 4.246, "c": 16.052}, "sites": [["Cs", "2d", "1/3", "2/3", 0.2523], ["La", "1a", 0, 0, 0], ["Np", "1b", 0, 0, 0.5], ["S", "2d", "1/3", "2/3", 0.5918], ["S", "2d", "1/3", "2/3", 0.9034]], "relaxed_in": "r²SCAN+rVV10", "before_relaxation": {"source": "a calculated one from the Open Quantum Materials Database", "space_group": "P-3m1", "cell": {"a": 4.23, "c": 16.044}, "sites": [["Cs", "2d", "1/3", "2/3", 0.254], ["La", "1a", 0, 0, 0], ["Np", "1b", 0, 0, 0.5], ["S", "2d", "1/3", "2/3", 0.5873], ["S", "2d", "1/3", "2/3", 0.9034]]}}, "values": {"formation_energy_eV_per_atom": -2.059, "energy_above_hull_meV_per_atom": 2, "cohesive_energy_eV_per_atom": 4.93, "band_gap_eV": 0.59, "gap_is_direct": false, "least_direct_gap_eV": 0.66, "density_g_per_cm3": 5.1, "volume_Å3_per_atom": 31.32, "magnetic_order": "ferromagnetic", "kind_of_order_is_decided_in_this_method": false, "net_moment_μB_per_formula_unit": 4.0, "formation_energy_with_spin_orbit_eV_per_atom": -2.035, "band_gap_with_spin_orbit_eV": 0.24, "dimensions_of_bonding": 3, "is_polar": false, "nearest_neighbours_Å": {"Np–S": 2.86, "La–S": 2.9, "Cs–S": 3.5}, "neighbours": {"Cs": "6 S at 3.50 Å [CsS₆ trigonal prism]", "La": "6 S at 2.90 Å [LaS₆ octahedron, angles 86 to 94°]", "Np": "6 S at 2.86 Å [NpS₆ octahedron, angles 84 to 96°]", "S1": "3 Np at 2.86 Å and 3 Cs at 3.50 Å", "S2": "3 La at 2.90 Å and 3 Cs at 3.50 Å"}, "lowest_mixture_of_other_formulas": [{"formula": "CsNpS2", "space_group": "P6_3/mmc", "share_of_atoms": 0.5, "formation_energy_eV_per_atom": -1.926, "structure_is_from": "Alexandria"}, {"formula": "CsLaS2", "space_group": "P6_3/mmc", "share_of_atoms": 0.5, "formation_energy_eV_per_atom": -2.196, "structure_is_by_analogy": true}], "energy_above_that_mixture_meV_per_atom": 2}, "notes_on_the_results": {"notes": ["Through its 6 S, La shares edges with 6 La. Through its 6 S, Np shares edges with 6 Np. That count leaves out Cs.", "The magnetic order is undecided, since the lowest states are too close to rank with confidence.", "The band gap is indirect, from Γ to M. Both edges of the gap belong to the majority spin. The least direct gap within one spin lies at M. r²SCAN puts the filled 5f levels of neptunium too high and the empty ones too low, so the real gap may be much wider than r²SCAN's."]}, "run_times": {"relaxation_and_ground_state": ["The learned potential PET-OMat, first guess at the structure, which DFT may not use (8 atoms): 10 s on 4 vCPUs (AMD EPYC).", "r²SCAN+rVV10 single point, 4 runs (8 atoms, spin-polarised): from 20 s (96 k-points, light settings) to 57 s (80 k-points, light settings) on 4 vCPUs, summing to 2.6 min.", "r²SCAN+rVV10 single point, 20 runs (spin-polarised): from 13 s (8 atoms, 288 k-points, light settings) to 2.7 min (32 atoms, 48 k-points) on 16 vCPUs, summing to 17 min.", "r²SCAN+rVV10 relaxation, 4 runs (spin-polarised): from 1.8 min (8 atoms, 225 k-points, 5 steps) to 9.9 min (32 atoms, 25 k-points, 6 steps) on 16 vCPUs (Intel Xeon), summing to 19 min.", "r²SCAN+rVV10 single point with band energies, 3 runs (8 atoms, 160 k-points, spin-polarised): from 47 s (bands at 174 k-points) to 2.3 min (bands at 44 k-points) on 16 vCPUs, summing to 4.2 min.", "r²SCAN+rVV10 single point with band energies (8 atoms, 48 k-points, bands at 12 k-points, spin-polarised): 2.3 min on 4 vCPUs (Intel Xeon).", "r²SCAN+rVV10+SOC single point with band energies, 2 runs (8 atoms, 48 k-points): 8.1 min (with a search for the band edges over many further k-points) and 11 min (bands at 12 k-points) on 16 vCPUs.", "Together these used 16 vCPU-hours."]}}